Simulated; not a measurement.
{"formula": "Gd6NiTe2", "space_group": "P-62m", "property": "shifts of the vibrations at Γ with pressure", "method": {"name": "harmonic modes at Γ, from force constants by displacements in r²SCAN+rVV10, in cells with 2% less and more volume, with the shape and atoms relaxed, in the same magnetic order", "program": "The DFT code, with our own scripts for the modes and their slopes", "known_error": "In our only test on a metal, Sb, the slope was nearly twice the measured one, while in 14 insulators without moments, half of 62 measured slopes, all under 10 cm⁻¹ per GPa, were met within 0.4."}, "notes": ["A Grüneisen parameter is −d ln ν/d ln V, and a slope is that times the frequency over the bulk modulus, both at zero pressure and 0 K.", "In our tests, two codes' Grüneisen parameters differed by up to 0.15 for lines above 170 cm⁻¹, and mostly by up to 0.4 for those from 90 to 150, and none under 90 was compared. For a line near 90 cm⁻¹ that pressure softens fast, they were −5.9 and −4.4.", "In our tests on 20 non-magnetic metals in r²SCAN, 1.5 times the k-points along each axis changed the highest line's Grüneisen parameter by 3% or less in 18, and by 10 and 14% in the other two.", "The k-points can move a metal's low modes far: in our tests a denser mesh raised one by half in one metal, and made a large imaginary one real in another.", "The values leave out spin–orbit coupling."], "caution": "Some of these results are doubtful; see the notes after them.", "structure": {"cell": {"a": 8.378, "c": 3.992}, "sites": [["Gd", "3f", 0.4085, 0, 0], ["Gd", "3g", 0.7637, 0, 0.5], ["Ni", "1a", 0, 0, 0], ["Te", "2d", "1/3", "2/3", 0.5]], "relaxed_in": "r²SCAN+rVV10", "starting_structure": "a calculated one from the Open Quantum Materials Database"}, "values": {"highest_mode_slope_cm-1_per_GPa": 5.3, "highest_mode_gruneisen_parameter": 2.2, "least_gruneisen_parameter_of_modes_from_50_cm-1": 0.9, "modes": [{"frequency_cm-1": 59, "symmetry": "E′", "allowed_in": "Raman and infrared", "gruneisen_parameter": 2.4, "slope_cm-1_per_GPa": 2.4, "kinetic_energy_and_motion": "Gd 67%, Te 27%"}, {"frequency_cm-1": 71, "symmetry": "E′", "allowed_in": "Raman and infrared", "gruneisen_parameter": 2.3, "slope_cm-1_per_GPa": 2.7, "kinetic_energy_and_motion": "Gd 73%, Te 15%"}, {"frequency_cm-1": 74, "symmetry": "E″", "allowed_in": "Raman", "gruneisen_parameter": 0.9, "slope_cm-1_per_GPa": 1.1, "kinetic_energy_and_motion": "Gd 100%"}, {"frequency_cm-1": 76, "symmetry": "A1′", "allowed_in": "Raman", "gruneisen_parameter": 1.5, "slope_cm-1_per_GPa": 1.9, "kinetic_energy_and_motion": "Gd 100%"}, {"frequency_cm-1": 79, "symmetry": "A2″", "allowed_in": "infrared", "gruneisen_parameter": 0.9, "slope_cm-1_per_GPa": 1.2, "kinetic_energy_and_motion": "Gd 61%, Te 27%"}, {"frequency_cm-1": 83, "symmetry": "A2′", "allowed_in": "neither Raman nor infrared", "gruneisen_parameter": 1.8, "slope_cm-1_per_GPa": 2.4, "kinetic_energy_and_motion": "Gd 100%"}, {"frequency_cm-1": 95, "symmetry": "E″", "allowed_in": "Raman", "gruneisen_parameter": 2.1, "slope_cm-1_per_GPa": 3.3, "kinetic_energy_and_motion": "Gd 100%"}, {"frequency_cm-1": 101, "symmetry": "E′", "allowed_in": "Raman and infrared", "gruneisen_parameter": 1.9, "slope_cm-1_per_GPa": 3.1, "kinetic_energy_and_motion": "Gd 82%"}, {"frequency_cm-1": 102, "symmetry": "A1″", "allowed_in": "neither Raman nor infrared", "gruneisen_parameter": 1.6, "slope_cm-1_per_GPa": 2.8, "kinetic_energy_and_motion": "Te 100%; stretches Gd–Te"}, {"frequency_cm-1": 106, "symmetry": "A2′", "allowed_in": "neither Raman nor infrared", "gruneisen_parameter": 1.6, "slope_cm-1_per_GPa": 2.9, "kinetic_energy_and_motion": "Gd 100%"}, {"frequency_cm-1": 123, "symmetry": "E′", "allowed_in": "Raman and infrared", "gruneisen_parameter": 1.8, "slope_cm-1_per_GPa": 3.7, "kinetic_energy_and_motion": "Ni 49%, Gd 28%, Te 23%"}, {"frequency_cm-1": 123, "symmetry": "A2″", "allowed_in": "infrared", "gruneisen_parameter": 2.2, "slope_cm-1_per_GPa": 4.6, "kinetic_energy_and_motion": "Te 48%, Gd 39%; stretches Gd–Te"}, {"frequency_cm-1": 128, "symmetry": "E′", "allowed_in": "Raman and infrared", "gruneisen_parameter": 2.1, "slope_cm-1_per_GPa": 4.4, "kinetic_energy_and_motion": "Te 55%, Gd 39%; stretches Gd–Te"}, {"frequency_cm-1": 133, "symmetry": "A1′", "allowed_in": "Raman", "gruneisen_parameter": 1.0, "slope_cm-1_per_GPa": 2.3, "kinetic_energy_and_motion": "Gd 100%"}, {"frequency_cm-1": 133, "symmetry": "E′", "allowed_in": "Raman and infrared", "gruneisen_parameter": 2.1, "slope_cm-1_per_GPa": 4.7, "kinetic_energy_and_motion": "Te 47%, Gd 36%, Ni 16%; stretches Gd–Te"}, {"frequency_cm-1": 144, "symmetry": "A2″", "allowed_in": "infrared", "gruneisen_parameter": 2.2, "slope_cm-1_per_GPa": 5.3, "kinetic_energy_and_motion": "Ni 72%, Gd 25%"}], "bulk_modulus_GPa": 60, "percent_change_of_axes_for_1_percent_of_volume": {"a": 0.29, "c": 0.42}}, "ground_state": {"method": "r²SCAN+rVV10", "program": "dft", "energy_above_hull_meV_per_atom": 0, "magnetic_order": "ferromagnetic"}, "notes_on_the_results": {"notes": ["If it's really a metal, free electrons largely hide the infrared lines.", "A separate calculation of its harmonic spectrum, by frozen waves, found no imaginary mode at its own wavevectors.", "The remaining notes are on the crystal's structure and ground state.", "r²SCAN+rVV10 can choose the wrong magnetic order in a metal."]}, "run_times": {"this_property": ["r²SCAN+rVV10 relaxation in a fixed cell, 7 runs (9 atoms, 468 k-points, spin-polarised): from 52 s (2 steps) to 76 s (3 steps) on 16 vCPUs (AMD EPYC), summing to 8.0 min.", "r²SCAN+rVV10 finite-difference Γ-point phonons with their ground state, 3 runs (9 atoms, 468 k-points, spin-polarised): 26 to 28 min each on 16 vCPUs (Intel Xeon), summing to 80 min.", "Together these used 24 vCPU-hours."]}}